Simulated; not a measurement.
{"step": "SiI2CH3* → SiICH3* + I*", "face": "ZrSi₂(021)", "about": "Part of a network of reactions for the thermal atomic layer deposition of ZrSi2 on itself. The slab was cut from the crystal at rev-vdW-DF2's lattice (a = 3.698, b = 14.789, c = 3.674 Å), and is 8.9 Å thick, with its lowest 56% of atoms held and Si outermost. In rev-vdW-DF2 it had the lowest surface energy, by only 2.8%, of 36 endings of 9 low-index faces that aren't polar, each in its smallest cell, at chemical potentials midway between those of the film's equilibria with its two neighbouring solids. In rev-vdW-DF2's tests of this slab with Cl, CO and an adatom, a finer k-mesh than the energies' moved an energy of adsorption by up to 0.02 eV (1.3%), a wider cell (where the site was the same) by 0.03 eV (2.3%), and more held layers by 0.10 eV (7.1%), where the percentages are of those energies' mean size. By rev-vdW-DF2's static energies this ending would take up more Si even at the film's Si-poor limit, so a lone fragment here binds to a face that would probably be partly covered.", "method": "Plane-wave PAW DFT in our DFT code. rev-vdW-DF2 made the structures and vibrations, from starts that learned potentials proposed, and r²SCAN+rVV10, optB88-vdW and RPBE are single points on those structures. optB88-vdW is close kin to rev-vdW-DF2, so their agreement shows little, and RPBE has no dispersion, so it binds large fragments too weakly. A star marks what is adsorbed. Each fragment is alone in its cell on a clean face, where a film that grows is crowded and rough. Energies are electronic, with no zero-point energy unless they say so. The slab is Zr18Si36, with its lowest 30 atoms held, in a cell of 0.92 nm² by 25 Å, with a dipole correction. Its k-mesh is 2×2 shifted for structures and 3×3 for energies, which are extrapolated from a Gaussian smearing of 0.2 eV. Each energy had a search for lower electronic states. rev-vdW-DF2's also tested for a magnet, and the other methods have spin only where it found one. Wavenumbers are with the slab held still, so by the reduced mass the stretch of a bond to one of its atoms is too low, by up to about half where that atom is much the lighter. Reactants and products are each at their lowest found, and apart, from runs that aren't among those timed here. Atoms count as bonded within 1.22 times the sum of their covalent radii plus 0.1 Å, and hollows of different stacking aren't told apart.", "search": "The learned potential PET-MAD began 18 scans and 40 guesses with the bonds half made, and refined the lowest, which it also tried at 24 other places. Another learned potential climbed from 32 copies of the lowest tops. DFT tried 5 of the lowest paths, and a lower one may exist. Moves between sites and conformers are taken to be faster than the step. One calculator jumped between all these structures, which is the likely cause of any warning on its trajectory's energy.", "known_errors": ["Against 15 barriers of small molecules on Ru, Rh, Ir and NiAl, derived from measurements (three are those of functionals that match molecular beams, one of them RPBE), the mean absolute error was 0.41 eV (46% of the mean size) in rev-vdW-DF2, 0.50 (55%) in r²SCAN+rVV10, 0.35 (39%) in optB88-vdW and 0.16 (18%) in RPBE. On average rev-vdW-DF2 put the 7 from the gas 0.56 eV (77%) too low, the 5 splittings on the surface 0.29 eV (31%) too low and the 3 recombinations 0.28 eV (22%) too high. In rev-vdW-DF2, 29 differences between them of over 0.2 eV (0.87 on average) were 58% off, and 86% had the right sign. So rev-vdW-DF2 missed our pass mark (0.2 eV and 25%, with differences under 50% off and 85% right in sign). RPBE met it. Trends between faces are barely tested. No measured case had a halogen, a precursor or a large ligand, or was on Mo or a silicide.", "A random 162 steps were searched again on PET-MAD alone, about three times as hard and from another seed. In rev-vdW-DF2 its top was over 0.1 eV lower (about 14% of a typical barrier) in 24, and that much higher in 11. Only 10 of the lower ones were converged saddles that lead to the products, and those were at most 0.5 eV lower.", "As a test of the program alone, VASP made r²SCAN+rVV10 single points on the same structures for 1099 steps of smaller fragments without spin. Its barriers differed from our DFT code's by a mean 0.004 eV (0.6% of their mean size), and by at most 0.03."], "outcome": "The top is a saddle that was converged on DFT's forces, with a negative curvature along its mode. DFT relaxations from its two sides gave the structures before and after it. Those could stop at 0.05 eV/Å, so either may be a shelf and no true minimum.", "top_above_the_reactants_eV": {"rev-vdW-DF2": 0.26, "r²SCAN+rVV10": 0.37, "optB88-vdW": 0.31, "RPBE": 0.35, "range": "0.11 eV, 34% of their mean size (0.11 eV without RPBE)"}, "reaction_energy_eV": {"rev-vdW-DF2": -0.82, "r²SCAN+rVV10": -0.92, "optB88-vdW": -0.74, "RPBE": -0.9, "range": "0.18 eV, 21% of their mean size (0.18 eV without RPBE)", "signs": "agree"}, "rates": {"about": "By transition-state theory, at kT/h over the highest in free energy of the top and the two sides, with no tunnelling, diffusion or count of equivalent paths. Where two fragments meet, a constant is per site, and is to be multiplied by both coverages. The adsorbate's atoms vibrate harmonically on a rigid slab, with imaginary modes and those under 50 cm⁻¹ raised to that, which understates the entropy of what is loosely bound.", "°C": [200, 300, 400], "forward": {"rev-vdW-DF2_zero_point_change_to_the_top_eV": -0.02, "rev-vdW-DF2_prefactor_over_the_top_at_300_°C_per_s": "5.7e+12", "log10_rate_constant_per_s": {"rev-vdW-DF2": [10.1, 10.6, 11.0], "r²SCAN+rVV10": [9.0, 9.7, 10.2], "optB88-vdW": [9.7, 10.3, 10.6], "RPBE": [9.3, 9.9, 10.4], "range": [1.1, 0.9, 0.8], "range_without_RPBE": [1.1, 0.9, 0.8]}}, "backward": {"rev-vdW-DF2_zero_point_change_to_the_top_eV": -0.02, "rev-vdW-DF2_prefactor_over_the_top_at_300_°C_per_s": "6.8e+12", "log10_rate_constant_per_s": {"rev-vdW-DF2": [1.4, 3.4, 4.8], "r²SCAN+rVV10": [-0.8, 1.6, 3.3], "optB88-vdW": [1.8, 3.7, 5.1], "RPBE": [-0.3, 2.0, 3.6], "range": [2.6, 2.1, 1.8], "range_without_RPBE": [2.6, 2.1, 1.8]}}}, "in_rev-vdW-DF2": {"apart": {"SiI2CH3*": "Si to 1 Si; I to 1 Zr (×2)", "SiICH3*": "Si to 2 Si and 1 Zr", "I*": "I to 1 Si and 1 Zr"}, "along_the_path": {"before": {"eV_against_the_top_on_the_structures_mesh": -0.26, "parting_Si5–I6_Å": 2.55, "bonded": "Si to 1 Si; I to 1 Zr (×2)"}, "top": {"eV_against_the_top_on_the_structures_mesh": 0.0, "parting_Si5–I6_Å": 2.91, "bonded": "Si to 1 Si; I to 1 Zr (×2)"}, "after": {"eV_against_the_top_on_the_structures_mesh": -0.51, "parting_Si5–I6_Å": 3.88, "bonded": "Si to 2 Si and 1 Zr; I to 2 Si and 1 Zr; I to 1 Zr"}}, "at_the_top": {"bonds_to_the_slab_Å": {"Si5–Si(s)": [2.31], "I6–Zr(s)": [3.16], "I7–Zr(s)": [3.38]}, "own_bonds_Å": {"C1–H2": 1.1, "C1–H3": 1.1, "C1–H4": 1.1, "C1–Si5": 1.89, "Si5–I6": 2.91, "Si5–I7": 2.55}, "bader_charge_e": -0.46, "bader_charges_e": {"C1": -0.71, "H2": 0.04, "H3": 0.04, "H4": 0.04, "Si5": 1.02, "I6": -0.41, "I7": -0.47}, "work_function_eV": {"clean": 4.95, "with_it": 4.49}, "d_band_centre_of_the_bonded_atoms_when_clean_eV": 1.3, "largest_move_of_a_slab_atom_Å": 0.34, "wavenumbers_cm-1": "138i 27 36 47 50 66 88 129 136 178 219 301 672 750 760 1209 1381 1386 2937 3026 3036", "structure_Å": "C1 0.00 0.00 2.80; H2 0.27 1.06 2.95; H3 0.90 -0.56 2.52; H4 -0.42 -0.42 3.73; Si5 -1.26 -0.12 1.40; I6 -1.77 -2.96 1.82; I7 -3.48 0.73 2.31; Si(s) -1.83 -0.85 -0.72; Zr(s) -1.28 -3.55 -1.25; Zr(s) -4.17 0.64 -1.00"}}, "run_times": ["a search for a fragment's poses with the learned potential PET-MAD (61 atoms): 237 s on 16 vCPUs (AMD EPYC).", "a search for a step's saddles with the learned potential PET-MAD (61 atoms): 563 s on 16 vCPUs (AMD EPYC).", "rev-vdW-DF2 search for a saddle and its ends in our DFT code, with the learned potential PET-MAD choosing the steps, 2 runs (61 atoms): 197 to 574 s each on 16 vCPUs (AMD EPYC).", "rev-vdW-DF2 relaxation of a slab in our DFT code (54 atoms): 18 s on 16 vCPUs (AMD EPYC).", "rev-vdW-DF2 single point on a slab in our DFT code, with a search for lower electronic states, 3 runs (54 to 61 atoms): 11 to 471 s each on 16 vCPUs (AMD EPYC, Intel Xeon).", "r²SCAN+rVV10 single point on a slab in our DFT code, with a search for lower electronic states, 2 runs (54 to 61 atoms): 105 to 170 s each on 16 vCPUs (Intel Xeon).", "optB88-vdW single point on a slab in our DFT code, with a search for lower electronic states, 2 runs (54 to 61 atoms): 50 s each on 16 vCPUs (Intel Xeon).", "RPBE single point on a slab in our DFT code, with a search for lower electronic states, 2 runs (54 to 61 atoms): 16 s each on 16 vCPUs (AMD EPYC).", "searches for saddles and their ends with a learned potential, and not DFT (61 atoms): 23 s on one shared H100.", "rev-vdW-DF2 force constants of an adsorbate by finite differences in our DFT code, 2 runs (61 atoms): 157 to 341 s each on 16 vCPUs (AMD EPYC, Intel Xeon)."]}